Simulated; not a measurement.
{"property": "core-level binding energies and their shifts (XPS)", "surface": "α-cristobalite SiO₂(101) with 4.9 single silanols per nm²", "species": "What this step leaves on the surface.", "step": "Ligand swap with a co-reactant, on α-cristobalite SiO₂(101) with 4.9 single silanols per nm²: first SnCl₂ binds at O–H and loses Cl as HCl; and in this step Sb(SiMe₃)₃ binds to the grafted group, whose Cl leaves with one SiMe₃", "equation": "O–SnCl* + Sb(SiMe₃)₃ → O–Sn(Sb(SiMe₃)₂)* + SiMe₃Cl", "notation": "A star marks what is bound to the surface. The atoms before a grafted atom count the surface's hydrogens that its ligands have taken, and it may be bonded to more. SiMe₃ is trimethylsilyl.", "molecules": ["SnCl₂, tin dichloride", "Sb(SiMe₃)₃, tris(trimethylsilyl)antimony"], "structure_from": "r²SCAN+rVV10 in our DFT code relaxed it, after a search with a learned potential. In that functional the step's energy is -0.35 eV, where a negative one is downhill. That doesn't show that the step occurs, and the product may have lower forms.", "series": ["Core levels after a step on α-cristobalite SiO₂(101) with 4.9 single silanols per nm²: first MCl₂ binds at O–H and loses Cl as HCl; and in this step Sb(SiMe₃)₃ binds to the grafted group, whose Cl leaves with one SiMe₃, changing the central atom M", "Core levels after a step on α-cristobalite SiO₂(101) with 4.9 single silanols per nm²: first SnCl₂ binds at O–H and loses Cl as HCl; and in this step a molecule binds to the grafted group, whose Cl leaves with one SiMe₃, changing the molecule"], "slab": "The slab was cut from the bulk crystal, with two sheets of tetrahedra. Its lowest layers are held at the bulk's places, and their cut bonds are capped with H. Its top was annealed with the learned potential PET-MAD-S 1.6, and r²SCAN+rVV10 then chose among several forms. Here its cell has 64 O, 34 Si, 33 H, Sn, Sb and 6 C in all, on 1.63 nm², which makes 0.61 of the added species per nm².", "definition": "A binding energy is the energy that takes one electron out of that atom's core shell, with the other electrons relaxed and the nuclei held, as in the main line of an X-ray photoelectron spectrum (XPS). It counts from the clean face's vacuum level, with the substrate's own lines held where they are on the clean face, as spectra are aligned in practice. A measured spectrum counts from the sample's Fermi level, and so lies several eV lower, so it's the distances between the lines here, the substrate's included, that compare with one. A shift is this line less the other, so that a positive one is a higher binding energy. Its initial-state part is the change in the depth of the shell's Kohn–Sham level without a hole, and its final-state part is the rest, which is negative where the hole is better screened. Satellites, multiplets and vibrations are left out.", "method": "Plane-wave PAW DFT in VASP 6.6.1, in r²SCAN, HSE06 and PBEsol, all on that one structure, with a cutoff of 450 eV, real-space projectors, Gaussian smearing of 0.05 eV, the Γ point, and the Coulomb kernel cut off across the vacuum. The PAW files are O, Si_GW, H, Sn_d, Sb_d_GW and C. Each energy is the difference of two self-consistent total energies, with and without the hole (ΔSCF). The hole is spherical and has no spin, and the rest of the core is frozen. The runs have no spin. The electron leaves the slab. Our own classical correction turns the thin slab, with a hole in every cell, into a thick solid with one hole. It treats the hole as a charge in a layered dielectric (after Komsa and Pasquarello, Phys. Rev. Lett. 110, 095505, 2013), whose permittivity is the slab's own answer to a field in r²SCAN. With a hole the bands' fillings are held, with few or no empty bands, so VASP's warnings of too few bands and of their order are expected. The energy is minimised until a step gains under 3 meV, or for at most 16 steps (twice, if those still gain over 30), in PBEsol from the ground state's orbitals, and then in each other functional from the last one's. That aims at the state which grows out of the ground state, though where the hole pulls an empty level down, electrons can drift into it. Charges are Bader's, from critic2, and count the hole's own. They're only a rough guide to a shift, since a hole makes its atom's basin swell, and the border between two atoms of one element moves easily. So a species' gain of Bader electrons overstates what the hole draws from the slab, most of all where its atom is bonded to the surface. A bond here is a distance within about 0.4 Å of the sum of two covalent radii. For H that is 0.3 Å, so a line's fragment may be named without an H that bridges to the surface.", "scale": "The calculation gives only differences, so each functional is made to match one measured line of each element, which no shift depends on: Sn 3d5/2 at 484.9 eV from the Fermi level in white tin (as given by the X-Ray Data Booklet), with HSE06 made to match r²SCAN on SnMe4 gas instead; Sb 3d5/2 at 528.2 eV from the Fermi level in antimony (as given by the X-Ray Data Booklet), with HSE06 made to match r²SCAN on SbH3 gas instead; Si 2p3/2 at 107.1 eV in SiH4 gas (our estimate from the 107.3 eV that Ozaki et al., 2016 give for Si 2p, which we take for the doublet's centre); C 1s at 290.84 eV in CH4 gas (as given by Wang and Chong, 2025); O 1s at 539.9 eV in H2O gas (as given by Ozaki et al., 2016). ", "known_errors": "Our lab check was on OH, water and small molecules on oxides, half of them on TiO₂. r²SCAN missed 14 measured shifts between two lines of one element in one sample by 0.30 eV on average, or 11% of their mean size (HSE06 by 0.31 eV and PBEsol by 0.29 eV), and by 1.1 at most, and had the right sign in 14 of the 14 of 0.2 eV or more. It missed 4 distances between lines of unlike elements by 0.34 eV on average, or 0.16% (HSE06 by 0.26 eV and PBEsol by 0.53 eV), and by 0.5 at most. That met our own marks. It had no case like this one, with such a species on this sort of substrate, so these values' errors may be larger. The scale of Sn and Sb is set in a metallic crystal, and carries over to other materials less well. On such scales r²SCAN's binding energies of gases were off from measurements by -0.1 to +0.1 eV for Sn, -1.2 to -0.3 eV for Ti, -1.1 to -0.3 eV for Cr, +0.3 to +0.4 eV for Fe and +0.2 to +0.9 eV for Co (at most 0.3%), and no other element was tested. A distance between such a line and another element's has that error too, and shifts between like compounds should be surer. On the molecules by which we chose the PAW files, r²SCAN's shifts differed on average from those of all-electron PySCF, whose whole core relaxes, by 0.03 eV for Sn (1%; 5 molecules; 0.17 eV in the final-state part alone), 0.01 eV for Sb (0%; 3 molecules; 0.03 eV in the final-state part alone), 0.18 eV for Si (7%; 6 molecules; 0.11 eV in the final-state part alone), 0.05 eV for C (1%; 10 molecules; 0.03 eV in the final-state part alone) and 0.03 eV for O (2%; 8 molecules; 0.05 eV in the final-state part alone). In tests on a few insulators and semiconductors, a line moved by 0.03 eV on average and 0.16 at most with the holes twice as far apart, at the same coverage (21 holes, in PBEsol); by 0.03 eV on average and 0.10 at most with a thicker slab (9 holes, in PBEsol); by 0.01 eV on average and 0.08 at most with a finer k-mesh (15 holes, in PBEsol); by 0.03 eV on average and 0.13 at most with a cutoff of 600 eV and exact projectors (9 holes, in r²SCAN). Between our thin slabs of one compound, the distance of the substrate's own lines from each other varies by up to about 0.4 eV (0.7 in SrTiO₃). No shift of a surface species from a free molecule was checked against measurements, and such a one also has the error of the face's vacuum level. The lines are for this coverage, and include the field of the species in the other cells. In three PBEsol tests outside metals, a quarter of the coverage moved a line by 0.14 to 0.37 eV, or 14 to 27% of the species' change to the vacuum level. A line also depends on its structure: bonds 0.02 Å shorter moved one molecule's Hf 4f by 0.22 eV.", "substrate": {"about": "Its own lines are of a hole on one atom near the clean slab's middle, which is only 4 Å under its outermost atoms, moved by their initial-state shifts to the mean of that element's atoms there.", "binding_energy_eV": {"Si 2p3/2": {"r²SCAN": 108.64, "HSE06": 108.69, "PBEsol": 108.4}, "O 1s": {"r²SCAN": 537.97, "HSE06": 537.95, "PBEsol": 537.94}}, "electronic_permittivity_in_the_slab's_middle_in_r²SCAN": 2.2, "change_of_the_vacuum_level_from_the_clean_face's_in_r²SCAN_eV": -0.36}, "lines": [{"line": "Sn 3d5/2", "atom": "Sn1", "which_is": "Sn in C6H18SbSi2Sn, bonded to Sb, and to O of the surface", "atoms_like_it_with_itself": 1, "bond_lengths_ang": {"Sb": [2.84], "surface O": [2.04]}, "height_over_the_clean_face's_outermost_heavy_atom_ang": 1.2, "doubt": "Its energy was slow to settle, probably as electrons drifted into a level that the hole pulls down. So every functional's value may include some or all of that transfer, and a measured line may be split, or lie higher. ", "binding_energy_eV": {"r²SCAN": 491.68, "HSE06": 491.75, "PBEsol": 491.49}, "shifts": [{"from": "free SnCl2's Sn bonded to 2 Cl", "eV": {"r²SCAN": -2.55, "HSE06": -2.59, "PBEsol": -2.55}, "initial-state_part_in_r²SCAN_eV": -1.07, "final-state_part_in_r²SCAN_eV": -1.48}], "in_r²SCAN": {"bader_charge_without_and_with_the_hole_e": [0.93, 1.14], "species'_gain_of_bader_electrons_with_the_hole": 0.23, "correction_for_the_hole's_images_already_included_eV": 2.27}}, {"line": "Sb 3d5/2", "atom": "Sb2", "which_is": "Sb in C6H18SbSi2Sn, bonded to 2 Si and Sn", "atoms_like_it_with_itself": 1, "bond_lengths_ang": {"Si": [2.58, 2.6], "Sn": [2.84]}, "height_over_the_clean_face's_outermost_heavy_atom_ang": 2.2, "binding_energy_eV": {"r²SCAN": 532.59, "HSE06": 532.63, "PBEsol": 532.69}, "shifts": [{"from": "free Sb(SiMe3)3's Sb bonded to 3 Si", "eV": {"r²SCAN": -0.36, "HSE06": -0.35, "PBEsol": -0.36}, "initial-state_part_in_r²SCAN_eV": 0.38, "final-state_part_in_r²SCAN_eV": -0.74}], "in_r²SCAN": {"bader_charge_without_and_with_the_hole_e": [-0.42, -0.65], "species'_gain_of_bader_electrons_with_the_hole": 0.14, "correction_for_the_hole's_images_already_included_eV": 2.31}}, {"line": "Si 2p3/2", "atom": "Si3", "which_is": "Si in C6H18SbSi2Sn, bonded to 3 C and Sb", "atoms_like_it_with_itself": 2, "bond_lengths_ang": {"C": [1.87, 1.88, 1.88], "Sb": [2.58]}, "height_over_the_clean_face's_outermost_heavy_atom_ang": 4.5, "doubt": "Its energy was slow to settle, probably as electrons drifted into a level that the hole pulls down. So every functional's value may include some or all of that transfer, and a measured line may be split, or lie higher. ", "binding_energy_eV": {"r²SCAN": 105.16, "HSE06": 105.2, "PBEsol": 105.24}, "shifts": [{"from": "the substrate's own line", "eV": {"r²SCAN": -3.48, "HSE06": -3.49, "PBEsol": -3.16}, "initial-state_part_in_r²SCAN_eV": -2.35, "final-state_part_in_r²SCAN_eV": -1.13}, {"from": "free Sb(SiMe3)3's Si bonded to 3 C and Sb", "eV": {"r²SCAN": -0.19, "HSE06": -0.18, "PBEsol": -0.16}, "initial-state_part_in_r²SCAN_eV": 0.33, "final-state_part_in_r²SCAN_eV": -0.52}], "in_r²SCAN": {"bader_charge_without_and_with_the_hole_e": [2.18, 1.25], "species'_gain_of_bader_electrons_with_the_hole": 0.11, "correction_for_the_hole's_images_already_included_eV": 2.41}}, {"line": "C 1s", "atom": "C4", "which_is": "C in C6H18SbSi2Sn, bonded to 3 H and Si", "atoms_like_it_with_itself": 6, "bond_lengths_ang": {"H": [1.09, 1.09, 1.09], "Si": [1.88]}, "height_over_the_clean_face's_outermost_heavy_atom_ang": 4.3, "doubt": "Its energy was slow to settle, probably as electrons drifted into a level that the hole pulls down. So every functional's value may include some or all of that transfer, and a measured line may be split, or lie higher. ", "binding_energy_eV": {"r²SCAN": 289.35, "HSE06": 289.37, "PBEsol": 289.39}, "shifts": [{"from": "free Sb(SiMe3)3's C bonded to 3 H and Si", "eV": {"r²SCAN": -0.17, "HSE06": -0.17, "PBEsol": -0.18}, "initial-state_part_in_r²SCAN_eV": 0.33, "final-state_part_in_r²SCAN_eV": -0.5}], "in_r²SCAN": {"bader_charge_without_and_with_the_hole_e": [-0.71, -1.4], "species'_gain_of_bader_electrons_with_the_hole": 0.09, "range_of_the_like_atoms'_initial-state_shifts_from_this_one_eV": [-0.23, 0.08], "correction_for_the_hole's_images_already_included_eV": 2.41}}, {"line": "O 1s", "atom": "O5", "which_is": "surface O bonded to Si, and to Sn of the species", "atoms_like_it_with_itself": 1, "bond_lengths_ang": {"Si": [1.59], "species Sn": [2.04]}, "height_over_the_clean_face's_outermost_heavy_atom_ang": -0.3, "doubt": "Its energy was slow to settle, probably as electrons drifted into a level that the hole pulls down. So every functional's value may include some or all of that transfer, and a measured line may be split, or lie higher. ", "binding_energy_eV": {"r²SCAN": 535.92, "HSE06": 535.85, "PBEsol": 535.97}, "shifts": [{"from": "the substrate's own line", "eV": {"r²SCAN": -2.05, "HSE06": -2.1, "PBEsol": -1.97}, "initial-state_part_in_r²SCAN_eV": -1.11, "final-state_part_in_r²SCAN_eV": -0.94}], "in_r²SCAN": {"bader_charge_without_and_with_the_hole_e": [-1.51, -0.87], "correction_for_the_hole's_images_already_included_eV": 2.18}}], "agreement_of_the_functionals": {"shifts_whose_sign_they_agree_on": 6, "shifts_whose_sign_they_disagree_on": 0, "their_mean_span": "0.09 eV, or 6% of the shifts' mean size"}, "clean_face's_top_atoms'_binding_energies_in_r²SCAN_eV": ["O bonded to H and Si, 0.3 Å deep: 538.52", "Si bonded to 4 O, 1.4 Å deep: 108.74", "O bonded to 2 Si, 1.3 Å deep: 538.13", "Si bonded to 4 O, 1.8 Å deep: 108.64", "O bonded to 2 Si, 1.9 Å deep: 538.04", "Si bonded to 4 O, 2.3 Å deep: 108.73", "O bonded to 2 Si, 2.9 Å deep: 537.98", "Si bonded to 4 O, 2.9 Å deep: 108.63"], "structure": {"about": "In Å, with z along the outward normal. The atoms with lines are numbered, and the rest of the species and the slab's nearest atoms follow.", "cell_ang": [[12.857, 0.0, 0.0], [-2.052, 12.692, 0.0], [0.0, 0.0, 25.0]], "atoms": ["Sn1 0.00 0.00 0.00", "Sb2 0.00 -2.67 0.98", "Si3 0.85 -1.84 3.27", "C4 -2.97 -3.09 3.08", "O5 -1.24 -0.45 -1.56", "C 0.79 -3.25 4.50", "C -0.10 -0.37 3.98", "C 2.64 -1.31 3.02", "H 1.22 -2.94 5.46", "H -0.23 -3.58 4.68", "H 1.36 -4.11 4.14", "H -0.04 0.50 3.33", "H -1.15 -0.60 4.13", "H 0.33 -0.09 4.95", "H 3.08 -1.01 3.97", "H 3.24 -2.13 2.61", "H 2.71 -0.47 2.33", "C -3.11 -0.54 1.40", "Si -2.53 -2.33 1.42", "C -3.46 -3.25 0.07", "H -3.02 -0.11 0.39", "H -4.17 -0.50 1.67", "H -2.57 0.09 2.10", "H -4.53 -3.11 0.20", "H -3.19 -2.89 -0.92", "H -3.24 -4.32 0.12", "H -4.05 -3.07 3.22", "H -2.51 -2.56 3.91", "H -2.65 -4.14 3.12", "Si -1.38 -1.16 -2.97", "O 2.12 -0.37 -1.23", "O -0.84 -0.13 -4.13", "O -3.30 -6.63 -1.20", "O -0.53 -2.54 -3.08", "O -2.91 -1.61 -3.32", "H -1.00 2.47 -0.67", "H -6.68 -4.33 -1.04", "O -7.04 -3.45 -1.19", "H 2.31 -1.33 -1.22", "O -5.42 -1.74 -2.53", "O -1.68 -4.92 -2.53", "O -4.27 -5.04 -2.96", "Si -2.95 -5.90 -2.61", "O 1.13 1.28 -2.97", "H -3.92 2.60 -1.17", "Si -0.06 1.28 -4.08", "H -2.90 -7.49 -1.03", "Si -4.37 -0.97 -3.50", "O -4.24 0.60 -3.10", "O -1.64 3.04 -1.12", "Si -6.69 -2.74 -2.61"]}, "run_times": ["the ground state of a slab in VASP, in PBEsol and then r²SCAN and then HSE06, with its answer to a field (139 atoms): 5,035 s on 16 vCPUs (AMD EPYC).", "a core hole of a slab in VASP, in PBEsol and then r²SCAN and then HSE06, 5 runs (139 atoms): 1,264 to 1,977 s each on 16 vCPUs (AMD EPYC, Intel Xeon)."]}